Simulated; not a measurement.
{"formula": "VCuGa", "space_group": "I4mm", "property": "relaxed structure and formation energy", "method": {"name": "r²SCAN", "program": "dft", "known_error": "On magnetic metals in our tests, it missed measured formation enthalpies by 0.08 eV per atom and volumes by 2% on average. Its competing phases and elements may have used any of our builds. Put on one zero, their energies agreed within 0.13 meV per atom in nine of ten, but about one magnetic run in fifty ended in another state."}, "notes": ["A learned potential took the relaxation's first steps, and DFT finished it. No distortion of lower symmetry was looked for, except any that an order of spins or orbitals brings, so the crystal may be unstable against one.", "The hull is built from a list of measured and predicted phases of these elements, in the same method. Most of those were relaxed by a learned potential and then loosely by DFT, which in a few left the potential's cell as it was.", "In our tests the cohesive energies of 22 transition metals missed by 0.4 eV per atom on average, and a compound carries its elements' errors in proportion.", "The states at the Fermi level are averaged over about 0.1 eV.", "The formation energy is relative to bcc V, fcc Cu and α-Ga.", "Our list of phases has no other structure of this formula, so none was compared.", "r²SCAN can give a metal moments that are too large, or that the real one lacks, and can choose the wrong order."], "caution": "Some of these results are doubtful; see the notes after them.", "structure": {"cell": {"a": 2.642, "c": 11.429}, "sites": [["V", "2a", 0, 0, 0], ["Cu", "2a", 0, 0, 0.3321], ["Ga", "2a", 0, 0, 0.6727]], "relaxed_in": "r²SCAN", "before_relaxation": {"source": "a calculated one from the Alexandria database", "space_group": "I4mm", "cell": {"a": 2.641, "c": 11.529}, "sites": [["V", "2a", 0, 0, 0], ["Cu", "2a", 0, 0, 0.3345], ["Ga", "2a", 0, 0, 0.67]]}}, "values": {"formation_energy_eV_per_atom": -0.137, "energy_above_hull_meV_per_atom": 72, "cohesive_energy_eV_per_atom": 3.94, "band_gap_eV": 0.0, "states_at_fermi_level_per_eV_per_atom": 0.41, "unenhanced_sommerfeld_coefficient_mJ_per_K2_per_mol_of_atoms": 0.96, "density_g_per_cm3": 7.67, "volume_Å3_per_atom": 13.3, "magnetic_order": "antiferromagnetic", "kind_of_order_is_decided_in_this_method": true, "net_moment_μB_per_formula_unit": 0.0, "dimensions_of_bonding": 3, "is_polar": true, "nearest_neighbours_Å": {"Cu–Ga": 2.61, "V–V": 2.64}, "neighbours": {"V": "4 V at 2.64 Å, 4 Cu at 2.68 Å and 4 Ga at 2.72 Å [cuboctahedron]", "Cu": "4 Ga at 2.61 Å, 4 Cu at 2.64 Å and 4 V at 2.68 Å [cuboctahedron]", "Ga": "4 Cu at 2.61 Å, 4 Ga at 2.64 Å and 4 V at 2.72 Å [cuboctahedron]"}, "lowest_mixture_of_other_formulas": [{"formula": "Cu3Ga", "space_group": "P6_3/mmc", "share_of_atoms": 0.444, "formation_energy_eV_per_atom": -0.105, "structure_is_from": "the Materials Project"}, {"formula": "VGa", "space_group": "P4/mmm", "share_of_atoms": 0.333, "formation_energy_eV_per_atom": -0.301, "structure_is_by_analogy": true}, {"formula": "V3Ga", "space_group": "Fm-3m", "share_of_atoms": 0.222, "formation_energy_eV_per_atom": -0.278, "structure_is_from": "our own calculations"}], "energy_above_that_mixture_meV_per_atom": 72}, "notes_on_the_results": {"notes": ["In its magnetic order, a distortion strains the crystal by up to 0.3%, which is averaged out in the structure that is given."]}, "run_times": {"relaxation_and_ground_state": ["The learned potential PET-OMat, first guess at the structure, which DFT may not use (3 atoms): 8 s on 4 vCPUs (AMD EPYC).", "r²SCAN single point, 11 runs: from 4 s (3 atoms, 800 k-points, light settings) to 37 s (6 atoms, 400 k-points, spin-polarised, light settings) on 4 vCPUs, summing to 3.6 min.", "r²SCAN relaxation, 3 runs (3 atoms, 1,125 k-points, spin-polarised): from 27 s (6 steps) to 37 s (11 steps) on 4 vCPUs (Intel Xeon), summing to 92 s.", "r²SCAN relaxation, 6 runs (spin-polarised): from 9 s (6 atoms, 480 k-points, 6 steps) to 2.0 min (3 atoms, 5,400 k-points, 7 steps) on 16 vCPUs, summing to 4.8 min.", "r²SCAN single point with band energies (6 atoms, 1,080 k-points, bands at 415 k-points, spin-polarised): 28 s on 16 vCPUs (Intel Xeon).", "Together these used 1.8 vCPU-hours."]}}